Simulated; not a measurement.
{"series": "elimination from an adsorbed fragment, as the reaction changes (crystal: InN; face: (10-10); cover of the other sites: none; site: two bonded surface atoms; group's atom: the anion)", "what_changes": "the reaction", "about": "These values are gathered from the members' own records, and the series may have further members that aren't given here. A pair of members is compared in the methods that have both. The methods disagree on it if two put it in opposite orders, each by more than any stated margin, and it's otherwise too close to tell if one is within that margin. Signs are counted likewise. A percentage is null where the mean size is within the margin. Agreement between methods doesn't show that they're right.", "quantities": [{"quantity": "the barrier from the lowest earlier minimum on the surface to the saddle, in eV", "methods_and_checks": ["Plane-wave PAW DFT on slabs in the DFT code, with no zero-point terms. A learned potential proposed the structures, r²SCAN+rVV10 converged them, and any other method is a single point on those. This sort of step hasn't been checked against measurements. Where 17 of our saddles' energies from the gas were set against experiments, mostly for small molecules on silicon and metals, r²SCAN+rVV10 was off by 0.38 eV on average (70% of their mean size), and too low in 16. On the same structures the error was 0.30 eV (55%) in rev-vdW-DF2, 0.28 eV (51%) in RPBE. RPBE has no dispersion term, so can put a state that dispersion binds, as it does a large adsorbed molecule, far too high. The methods' agreement is therefore also counted without it."], "members": [{"member": "Al(CH₃)₂* + H* → AlCH₃* + CH₄(g), at two bonded surface atoms (In–H and N–Al(CH₃)₂)", "note": "Its own record lists a doubt. In its lowest product a fragment is also bonded to a further atom of the surface, and other members may have missed such a form.", "r²SCAN+rVV10": 1.52, "HSE06-D3(BJ)": 1.66, "rev-vdW-DF2": 1.29, "RPBE": 1.26}, {"member": "Ga(CH₃)₂* + H* → GaCH₃* + CH₄(g), at two bonded surface atoms (In–H and N–Ga(CH₃)₂)", "note": "Its own record lists a doubt. In its lowest product a fragment is also bonded to a further atom of the surface, and other members may have missed such a form.", "r²SCAN+rVV10": 1.79, "HSE06-D3(BJ)": 2.01, "rev-vdW-DF2": 1.59, "RPBE": 1.63}, {"member": "GaCl₂* + H* → GaCl* + HCl(g), at two bonded surface atoms (In–H and N–GaCl₂)", "note": "Only a part of the step has a saddle."}, {"member": "In(CH₃)₂* + H* → InCH₃* + CH₄(g), at two bonded surface atoms (In–H and N–In(CH₃)₂)", "note": "Its value was withheld."}, {"member": "SiH₃* + H* → SiH₂* + H₂(g), at two bonded surface atoms (In–H and N–SiH₃)", "note": "The path rises with no saddle."}], "agreement": {"margin": 0.03, "all methods but RPBE": {"on_each_member's_sign": {"agree": 2, "disagree": 0}, "on_each_pair's_order": {"agree": 1, "disagree": 0}}, "all methods": {"on_each_member's_sign": {"agree": 2, "disagree": 0}, "on_each_pair's_order": {"agree": 1, "disagree": 0}}, "HSE06-D3(BJ) against r²SCAN+rVV10": {"on_each_member's_sign": {"agree": 2, "disagree": 0}, "on_each_pair's_order": {"agree": 1, "disagree": 0}, "mean_difference": 0.18, "mean_absolute_difference_as_percent_of_the_mean_size": 10.9, "mean_absolute_difference_in_changes_between_members_as_percent_of_their_mean_size": 29.6}, "rev-vdW-DF2 against r²SCAN+rVV10": {"on_each_member's_sign": {"agree": 2, "disagree": 0}, "on_each_pair's_order": {"agree": 1, "disagree": 0}, "mean_difference": -0.215, "mean_absolute_difference_as_percent_of_the_mean_size": 13.0, "mean_absolute_difference_in_changes_between_members_as_percent_of_their_mean_size": 11.1}, "RPBE against r²SCAN+rVV10": {"on_each_member's_sign": {"agree": 2, "disagree": 0}, "on_each_pair's_order": {"agree": 1, "disagree": 0}, "mean_difference": -0.21, "mean_absolute_difference_as_percent_of_the_mean_size": 12.7, "mean_absolute_difference_in_changes_between_members_as_percent_of_their_mean_size": 37.0}}}, {"quantity": "the largest rise on the whole way from the reactants to the products, any desorption included, in eV", "methods_and_checks": ["Plane-wave PAW DFT on slabs in the DFT code, with no zero-point terms. A learned potential proposed the structures, r²SCAN+rVV10 converged them, and any other method is a single point on those. This sort of step hasn't been checked against measurements. Where 17 of our saddles' energies from the gas were set against experiments, mostly for small molecules on silicon and metals, r²SCAN+rVV10 was off by 0.38 eV on average (70% of their mean size), and too low in 16. On the same structures the error was 0.30 eV (55%) in rev-vdW-DF2, 0.28 eV (51%) in RPBE. RPBE has no dispersion term, so can put a state that dispersion binds, as it does a large adsorbed molecule, far too high. The methods' agreement is therefore also counted without it."], "members": [{"member": "Al(CH₃)₂* + H* → AlCH₃* + CH₄(g), at two bonded surface atoms (In–H and N–Al(CH₃)₂)", "note": "Its own record lists a doubt. In its lowest product a fragment is also bonded to a further atom of the surface, and other members may have missed such a form.", "r²SCAN+rVV10": 1.52, "HSE06-D3(BJ)": 1.66, "rev-vdW-DF2": 1.29, "RPBE": 1.26}, {"member": "Ga(CH₃)₂* + H* → GaCH₃* + CH₄(g), at two bonded surface atoms (In–H and N–Ga(CH₃)₂)", "note": "Its own record lists a doubt. In its lowest product a fragment is also bonded to a further atom of the surface, and other members may have missed such a form.", "r²SCAN+rVV10": 1.79, "HSE06-D3(BJ)": 2.01, "rev-vdW-DF2": 1.59, "RPBE": 1.63}, {"member": "GaCl₂* + H* → GaCl* + HCl(g), at two bonded surface atoms (In–H and N–GaCl₂)", "note": "Its own record lists a doubt.", "r²SCAN+rVV10": 2.13, "HSE06-D3(BJ)": 2.06, "rev-vdW-DF2": 1.66, "RPBE": 1.27}, {"member": "In(CH₃)₂* + H* → InCH₃* + CH₄(g), at two bonded surface atoms (In–H and N–In(CH₃)₂)", "note": "Its value was withheld."}, {"member": "SiH₃* + H* → SiH₂* + H₂(g), at two bonded surface atoms (In–H and N–SiH₃)", "note": "No saddle was found. Its own record lists a doubt. Its largest rise ends at a product far above its lowest. In its lowest product a fragment is also bonded to a further atom of the surface, and other members may have missed such a form.", "r²SCAN+rVV10": 2.17, "HSE06-D3(BJ)": 2.24, "rev-vdW-DF2": 1.87, "RPBE": 1.73}], "agreement": {"margin": 0.03, "all methods but RPBE": {"on_each_member's_sign": {"agree": 4, "disagree": 0}, "on_each_pair's_order": {"agree": 6, "disagree": 0}}, "all methods": {"on_each_member's_sign": {"agree": 4, "disagree": 0}, "on_each_pair's_order": {"agree": 4, "disagree": 1, "too_close_to_tell": 1}}, "HSE06-D3(BJ) against r²SCAN+rVV10": {"on_each_member's_sign": {"agree": 4, "disagree": 0}, "on_each_pair's_order": {"agree": 6, "disagree": 0}, "mean_difference": 0.09, "mean_absolute_difference_as_percent_of_the_mean_size": 6.6, "mean_absolute_difference_in_changes_between_members_as_percent_of_their_mean_size": 41.0}, "rev-vdW-DF2 against r²SCAN+rVV10": {"on_each_member's_sign": {"agree": 4, "disagree": 0}, "on_each_pair's_order": {"agree": 6, "disagree": 0}, "mean_difference": -0.3, "mean_absolute_difference_as_percent_of_the_mean_size": 15.8, "mean_absolute_difference_in_changes_between_members_as_percent_of_their_mean_size": 38.4}, "RPBE against r²SCAN+rVV10": {"on_each_member's_sign": {"agree": 4, "disagree": 0}, "on_each_pair's_order": {"agree": 4, "disagree": 1, "too_close_to_tell": 1}, "mean_difference": -0.43, "mean_absolute_difference_as_percent_of_the_mean_size": 22.6, "mean_absolute_difference_in_changes_between_members_as_percent_of_their_mean_size": 99.6}}}, {"quantity": "the reaction energy, in eV"}]}